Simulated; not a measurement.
{"formula": "LaPd2F8", "space_group": "C2/m", "property": "band gap and magnetic moments under pressure", "method": {"name": "r²SCAN, from cells of slightly less and more volume with the shape and atoms relaxed, at 0 K", "program": "dft", "known_error": "In our tests of r²SCAN on nine mostly stiff crystals without moments, the gap's dE/d ln V was on average 1.0 eV from the measured one and its dE/dP 7 meV per GPa, though a soft crystal's error per GPa can be many times that, and those tests say nothing of a magnet's slopes."}, "notes": ["The remaining notes are on the crystal's structure and ground state.", "r²SCAN can choose the wrong magnetic order, or give one to a crystal that really has none."], "caution": "Some of these results are doubtful; see the notes after them.", "structure": {"cell": {"a": 7.958, "b": 7.82, "c": 5.714, "beta": 113.01}, "sites": [["La", "2a", 0, 0, 0], ["Pd", "4i", 0.4296, 0, 0.7474], ["F", "4i", 0.1893, 0, 0.7595], ["F", "4i", 0.3319, 0, 0.2836], ["F", "8j", 0.0721, 0.2519, 0.2595]], "relaxed_in": "r²SCAN", "starting_structure": "a calculated one from the Alexandria database"}, "values": {"gap_slope_with_pressure_meV_per_GPa": null, "gap_slope_with_log_volume_eV": null, "least_direct_gap_slope_with_log_volume_eV": null, "log_moment_slope_with_log_volume": null, "hydrostatic_bulk_modulus_GPa": null}, "ground_state": {"method": "r²SCAN", "program": "dft", "energy_above_hull_meV_per_atom": 49, "band_gap_eV": 1.13, "magnetic_order": "antiferromagnetic"}, "notes_on_the_results": {"notes": ["Under pressure the cell's shape doesn't follow smoothly, so the numbers that follow may be far off, and don't count as results. With 2% less and more volume (steps of 0.02 in ln V), and the shape and atoms relaxed, in the same magnetic order, the pressure changes by +0.97 and −0.90 GPa, which is a bulk modulus of 46.7 GPa. Each 1% of volume changes a by 0.08%, b by 0.16% and c by 0.71%, and the angles too. The r²SCAN gap changes by −5 meV when squeezed and by +5 meV when stretched, so dE/d ln V is 0.25 eV and dE/dP is −5.4 meV per GPa. The least direct gap changes by 0 meV when squeezed and by +1 meV when stretched, so its dE/d ln V is 0.03 eV and its dE/dP is −0.6 meV per GPa. The integral of the spin density's size, which is 0.09 μB per atom, changes by +0.07% when squeezed and by −0.07% when stretched, so d ln m/d ln V is −0.03.", "Its elastic constants didn't settle whether the structure is mechanically stable, and these results are for it with its symmetry kept.", "The remaining notes are on the crystal's structure and ground state.", "The crystal's relaxation moved far from the starting structure.", "Without a U, the gap in r²SCAN of a compound with moments on an open d shell can be several times too narrow."]}, "run_times": {"this_property": ["r²SCAN relaxation in a fixed cell, 11 runs (22 atoms, 140 k-points, spin-polarised): from 35 s (1 step) to 2.6 min (6 steps) on 16 vCPUs (Intel Xeon), summing to 17 min.", "r²SCAN single point with band energies, 3 runs (22 atoms, 140 k-points, bands at 85 k-points, spin-polarised): 37 to 42 s each on 16 vCPUs (Intel Xeon), summing to 2.0 min.", "Together these used 4.9 vCPU-hours."]}}